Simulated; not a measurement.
{"formula": "Y6P5Te", "space_group": "C2/m", "property": "Bader charges", "method": {"name": "r²SCAN, with Bader's analysis of the density", "program": "our DFT code", "known_error": "In our tests on over 100 crystals, our DFT code's and VASP's mean charges of an element differed by 0.01 e in the median, and by about 0.3 e at most, in perchlorates, where our DFT code's match a calculation with all the electrons."}, "notes": ["A Bader charge is not an oxidation state: in a salt it's usually smaller, and in an alloy it also counts how the atoms share the space.", "Our own script averages the atoms' charges, and gives any maximum of the density on a bond between two like atoms of a non-metal or metalloid to those atoms.", "Electrons between the atoms, as in an electride, count as an atom's unless the density has a maximum there.", "The values leave out spin–orbit coupling."], "structure": {"cell": {"a": 7.066, "b": 12.216, "c": 7.054, "beta": 109.6}, "sites": [["Y", "4i", 0.2348, 0, 0.7598], ["Y", "8j", 0.2369, 0.1763, 0.2405], ["P", "2a", 0, 0, 0], ["P", "4g", 0, 0.338, 0], ["P", "4h", 0, 0.1671, 0.5], ["Te", "2d", 0, 0.5, 0.5]], "relaxed_in": "r²SCAN", "starting_structure": "a calculated one from the Alexandria database"}, "values": {"mean_charges_e": {"Y": 1.83, "P": -1.92, "Te": -1.38}, "mean_basin_volumes_Å3": {"Y": 15.3, "P": 31.6, "Te": 37.0}}, "ground_state": {"method": "r²SCAN", "program": "our DFT code", "energy_above_hull_meV_per_atom": 14, "magnetic_order": "none"}, "run_times": {"this_property": ["Our DFT code, r²SCAN single point with Bader charges (12 atoms, 288 k-points): 15 s on 16 vCPUs (AMD EPYC)."]}}